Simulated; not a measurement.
{"formula": "PdB2O4", "space_group": "I-42d", "property": "band gap", "method": {"name": "HSE06, without phonons or spin–orbit coupling, but for the values that name the coupling", "program": "dft", "known_error": "We have no test on such crystals, and in our tests on nine compounds of Pd, Pt or Ir without moments, none an oxide, fluoride or chloride, HSE06 missed the measured gap by 0.3 eV on average, either way."}, "notes": ["If this gap lies between the filled and the empty d levels of Pd, excitations within that shell can absorb light far below it.", "HSE06's band edges were sought on its k-mesh, at points where the ground state's bands lie at or near their edges, and where its own levels pointed to a narrower gap. So a place that symmetry doesn't fix is usually taken from those bands, and is only rough.", "Coordinates of k are in the reciprocal axes of the conventional cell."], "values": {"band_gap_eV": 2.93, "gap_type": "indirect", "valence_top_at": "near k = (0, 0, 0.37)", "conduction_bottom_at": "Γ", "least_direct_gap_eV": 2.99, "least_direct_gap_at": "near k = (0, 0, 0.15)", "band_gap_with_spin_orbit_eV": 2.91}, "structure": {"cell": {"a": 11.685, "c": 5.709}, "sites": [["Pd", "4a", 0, 0, 0], ["Pd", "8d", 0.4196, 0.25, 0.125], ["B", "8d", 0.9992, 0.25, 0.125], ["B", "16e", 0.1483, 0.6846, 0.4465], ["O", "8d", 0.2487, 0.25, 0.125], ["O", "8d", 0.5893, 0.25, 0.125], ["O", "16e", 0.0698, 0.6625, 0.248], ["O", "16e", 0.0736, 0.1872, 0.2913]], "relaxed_in": "r²SCAN", "starting_structure": "a measured one from the Crystallography Open Database"}, "ground_state": {"method": "r²SCAN", "program": "dft", "energy_above_hull_meV_per_atom": 0, "band_gap_eV": 1.22, "magnetic_order": "none"}, "notes_on_the_results": {"notes": ["The gap with spin–orbit coupling is HSE06's, less the 0.02 eV that the coupling takes from the gap in r²SCAN on this structure."]}, "run_times": {"this_property": ["HSE06 single point with band energies (42 atoms, 45 k-points, bands at 2 k-points): 1.7 min on 16 vCPUs (AMD EPYC).", "r²SCAN+SOC single point with band energies (42 atoms, 24 k-points, with a search for the band edges over many further k-points): 73 s on 16 vCPUs (AMD EPYC).", "Together these used 47 vCPU-minutes.", "Of these, the runs added for a study of the band edges with spin–orbit coupling (methods run: r²SCAN+SOC) used 19 vCPU-minutes.", "A calculation may also rest on runs that weren't added for it."]}}